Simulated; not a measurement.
{"formula": "Sc4NiB14", "space_group": "P4/mnc", "property": "relaxed structure and formation energy", "method": {"name": "r²SCAN", "program": "dft", "known_error": "On alloys and other crystals with few anions or none in our tests, it missed measured formation enthalpies by 0.05 eV per atom and volumes by 1.5% on average. Its competing phases and elements may have used any of our builds. Put on one zero, their energies agreed within 0.13 meV per atom in nine of ten, but about one magnetic run in fifty ended in another state."}, "notes": ["A learned potential took the relaxation's first steps, and DFT finished it. No distortion of lower symmetry was looked for, except any that an order of spins or orbitals brings, so the crystal may be unstable against one.", "The hull is built from a list of measured and predicted phases of these elements, in the same method. Most of those were relaxed by a learned potential and then loosely by DFT, which in a few left the potential's cell as it was.", "In our tests the cohesive energies of 22 transition metals missed by 0.4 eV per atom on average, and a compound carries its elements' errors in proportion.", "The states at the Fermi level are averaged over about 0.1 eV.", "A label such as B1 counts that element's sites, in the structure's order.", "The formation energy is relative to hcp Sc (ferromagnetic in r²SCAN, unlike the real metal; the moments lower that metal by about 40 meV per Sc atom), ferromagnetic fcc Ni and α-rhombohedral B.", "Our list of phases has no other structure of this formula, so none was compared."], "structure": {"cell": {"a": 7.027, "c": 7.169}, "sites": [["Sc", "8h", 0.195, 0.3347, 0], ["Ni", "2a", 0, 0, 0], ["B", "4e", 0, 0, 0.3881], ["B", "8g", 0.0871, 0.5871, 0.25], ["B", "16i", 0.0384, 0.8224, 0.2297]], "relaxed_in": "r²SCAN", "before_relaxation": {"source": "a guess, made by putting other elements into another crystal's structure, and relaxing or resizing it with learned potentials", "space_group": "P4/mnc", "cell": {"a": 7.039, "c": 7.194}, "sites": [["Sc", "8h", 0.1954, 0.3336, 0], ["Ni", "2a", 0, 0, 0], ["B", "4e", 0, 0, 0.3882], ["B", "8g", 0.0867, 0.5867, 0.25], ["B", "16i", 0.0383, 0.8226, 0.2287]]}}, "values": {"formation_energy_eV_per_atom": -0.639, "energy_above_hull_meV_per_atom": 0, "cohesive_energy_eV_per_atom": 6.29, "band_gap_eV": 0.0, "states_at_fermi_level_per_eV_per_atom": 0.13, "unenhanced_sommerfeld_coefficient_mJ_per_K2_per_mol_of_atoms": 0.31, "density_g_per_cm3": 3.66, "volume_Å3_per_atom": 9.31, "magnetic_order": "none", "dimensions_of_bonding": 3, "is_polar": false, "nearest_neighbours_Å": {"B–B": 1.6, "Ni–B": 2.08, "Sc–B": 2.57}, "neighbours": {"Sc": "16 B at 2.57 to 2.93 Å, 1 Ni at 2.72 Å and 5 Sc (2 at 3.45, 1 at 3.59 and 2 at 3.60 Å)", "Ni": "8 B at 2.08 Å and 4 Sc at 2.72 Å [2 more B at 2.78 Å]", "B1": "5 B (1 at 1.60 and 4 at 1.71 Å) and 4 Sc at 2.57 Å", "B2": "3 B (2 at 1.69 and 1 at 1.73 Å) and 6 Sc (2 at 2.63, 2 at 2.73 and 2 at 2.93 Å)", "B3": "4 B (1 at 1.69, 1 at 1.71 and 2 at 1.81 Å), 1 Ni at 2.08 Å and 4 Sc (2 at 2.57, 1 at 2.66 and 1 at 2.70 Å)"}, "lowest_mixture_of_other_formulas": [{"formula": "Sc2NiB6", "space_group": "Pbam", "share_of_atoms": 0.474, "formation_energy_eV_per_atom": -0.713, "structure_is_from": "OQMD"}, {"formula": "ScB12", "space_group": "Fm-3m", "share_of_atoms": 0.274, "formation_energy_eV_per_atom": -0.227, "structure_is_from": "the Materials Project"}, {"formula": "ScB2", "space_group": "P6/mmm", "share_of_atoms": 0.253, "formation_energy_eV_per_atom": -0.903, "structure_is_from": "the Materials Project"}], "energy_above_that_mixture_meV_per_atom": -11}, "notes_on_the_results": {"notes": ["The relaxed crystal is itself among the listed phases, one built by analogy with a form of Ho₄NiB₁₄.", "No lower state came from starting with parallel or opposed spins.", "It has no gap, as the valence and conduction bands overlap, by at least 0.34 eV."]}, "run_times": {"relaxation_and_ground_state": ["The learned potential PET-OMat, first guess at the structure, which DFT may not use (38 atoms): 12 s on 4 vCPUs (AMD EPYC).", "r²SCAN single point, 2 runs (38 atoms): 20 s (96 k-points, light settings) and 23 s (36 k-points, spin-polarised) on 4 vCPUs (AMD EPYC).", "r²SCAN single point, 10 runs: from 7 s (38 atoms, 5×5×5 k-mesh, light settings) to 42 s (76 atoms, 4×4×4 k-mesh, spin-polarised, light settings) on 16 vCPUs (AMD EPYC), summing to 3.0 min.", "r²SCAN relaxation (38 atoms, 108 k-points, 6 steps): 14 s on 16 vCPUs (AMD EPYC).", "r²SCAN single point with band energies, 4 runs (38 atoms, 128 k-points): from 12 s (bands at 14 k-points) to 35 s (bands at 229 k-points) on 16 vCPUs (AMD EPYC), summing to 82 s.", "Together these used 78 vCPU-minutes."]}}